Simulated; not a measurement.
{"formula": "Sr3FeTa2O9", "space_group": "C2/m", "property": "refractive index and optical absorption", "method": {"name": "r²SCAN+U by independent particles, moved to HSE06's gap, without excitons, local fields, phonons or spin–orbit coupling", "program": "dft", "known_error": "We have no test on magnets, and in our tests on 54 other crystals with direct gaps over 1.2 eV, it missed the refractive index measured below the gap by 3% on average."}, "notes": ["In a magnet one shift for all transitions is crude, and those within an ion's own shell, which colour many such crystals, are missing.", "Spin–orbit coupling, which is left out, narrows the band gap by an estimated 0.06 eV, and may move the onsets by as much.", "The onsets share the error of HSE06's gap. In our tests on 44 magnetic insulators of 3d metals, HSE06 missed the measured gap, mostly an edge of absorption, by 0.7 eV on average, and was usually too wide.", "The remaining notes are on the crystal's structure and ground state.", "In our tests on oxides, the gap in r²SCAN with a U missed measured ones by 0.5 eV on average, and was about as often too wide as too narrow.", "r²SCAN+U can choose the wrong magnetic order, or give one to a crystal that really has none.", "With a U, an order of the d orbitals can distort a crystal far more than it really does."], "caution": "The crystal's structure or ground state is in some doubt; see the notes after the results.", "values": {"refractive_index_at_long_wavelengths": 2.1, "electronic_permittivity": 4.39, "refractive_index_at_589_nm": 2.19, "refractive_index_at_589_nm_by_polarisation": {"at 40° from c": 2.16, "at 14° from b": 2.19, "at 41° from a": 2.23}, "birefringence_at_long_wavelengths": 0.033, "birefringence_at_589_nm": 0.067, "abbe_number": null, "onset_of_direct_absorption_at_1_per_μm_eV": 2.47, "onset_above_band_gap_eV": 0.53, "onset_of_direct_absorption_at_10_per_μm_eV": 5.18, "direct_absorption_at_589_nm_per_μm": 0, "efficiency_of_an_ideal_solar_cell_0.5_μm_thick_by_direct_absorption_percent": 10.2}, "structure": {"cell": {"a": 9.892, "b": 5.64, "c": 7.03, "beta": 90.3}, "sites": [["Sr", "2a", 0, 0, 0], ["Sr", "4i", 0.3353, 0, 0.6606], ["Fe", "2c", 0, 0, 0.5], ["Ta", "4i", 0.3347, 0, 0.1755], ["O", "2b", 0, 0.5, 0], ["O", "4e", 0.25, 0.25, 0], ["O", "4i", 0.1771, 0, 0.3313], ["O", "8j", 0.0804, 0.2533, 0.68]], "relaxed_in": "r²SCAN+U (U = 2.5 eV on Fe)", "starting_structure": "a calculated one from the Alexandria database"}, "ground_state": {"method": "r²SCAN+U", "program": "dft", "energy_above_hull_meV_per_atom": 5, "magnetic_order": "antiferromagnetic"}, "notes_on_the_results": {"notes": ["Every transition is moved up by 0.43 eV, which makes the least direct gap 2.24 eV, as in HSE06. The band gap in HSE06 is 1.94 eV, and without phonons nothing is absorbed between the two.", "The transition across r²SCAN+U's least direct gap is forbidden or nearly so: its Kane energy 2|p|²/m is under 0.01 eV. The first transition at that point whose mean Kane energy is 1 eV or more lies 2.98 eV higher.", "Some polarisation reaches 1 per μm at 2.43 eV, and at 2.67 eV all of them do, a spread of 0.24 eV. The first polarisation lies at 33° from b and the last at 41° from b, 60° apart.", "Up to 9 eV, the mean ε₂, smoothed by 0.1 eV, has peaks of 1.0 at 2.9 eV and 6.0 at 7.0 eV.", "The mean index rises by 0.1452 from 656 to 486 nm, for an Abbe number of 8.2, which doesn't count, since the crystal absorbs at or near those wavelengths.", "Sunlight (AM1.5G) offers 15.9 mA/cm² above the band gap of 1.94 eV, of which a film 500 nm thick on a mirror, with no reflection at its front, absorbs 6.8 by direct transitions. With only the radiative loss of a perfect absorber with that gap, a film's efficiency would be 10.2%. With so indirect a gap a real film also absorbs with a phonon's help, as silicon does, and could be far more efficient.", "The remaining notes are on the crystal's structure and ground state.", "The crystal's relaxation began in space group P-3m1 with 15 atoms in the primitive cell, and didn't keep that symmetry.", "The lowest calculated mixture of competing phases rests on the fitted energy of Fe, with which that metal's compounds are usually off by 0.1 eV for each of its atoms, and seldom by over 0.3. Alloys and other metal-rich compounds of Fe are left out in r²SCAN+U, and one of them might lower the mixture."]}, "run_times": {"this_property": ["HSE06 single point with band energies, 2 runs (30 atoms, 18 k-points, bands at 7 k-points, spin-polarised): 75 to 80 s each on 16 vCPUs (AMD EPYC).", "PBEsol+U single point, 2 runs (30 atoms, 8 k-points, spin-polarised): 14 to 17 s each on 4 vCPUs (AMD EPYC).", "PBEsol+U search for the lowest filling of the orbitals (30 atoms, 8 k-points, spin-polarised, light settings): 59 s on 4 vCPUs (AMD EPYC).", "r²SCAN+U single point with independent-particle optics (30 atoms, 120 k-points, 30-point k-mesh for the optics, 272 bands, k·p interpolation between the k-points, spin-polarised): 2.7 min on 16 vCPUs (AMD EPYC).", "r²SCAN+U single point with independent-particle optics (30 atoms, 120 k-points, 1 k-point for the optics, 102 empty bands, spin-polarised): 2.4 min on 16 vCPUs (AMD EPYC).", "Together these used 2.1 vCPU-hours."]}}